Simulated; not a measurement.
{"material": "amorphous Sc₀.₇Sn₀.₃O₁.₆₅ on Si", "family": "amorphous insulators on silicon, germanium and other cubic channels", "design": {"channel": "Si", "host": "Sc", "guest": "Sn", "share": 0.3, "nitrogen": 0}, "what": "one cell of amorphous Sc₀.₇Sn₀.₃O₁.₆₅", "formula": "Sc28Sn12O66", "method": "Quenched from the melt with the learned potential PET-MAD, which also gave the vibrations, and relaxed with its cell in r²SCAN (our DFT code). The gap with vibrations is from one snapshot, so its difference from the gap at rest is noisy. A gap is at Γ. It passes over one filled level for every 20 anions, and up to as many empty ones that are spread over fewer than ten atoms. Our DFT code is version 0.2.0, and VASP is version 6.6.1, in our patched build r10. PET-MAD gives forces in two ways, as the gradient of its energy and by a quicker direct prediction, which needn't agree with it. This cell was quenched with the gradient, and the glasses in the method's own check against measurements with the direct forces. The optical permittivity is from r²SCAN in VASP.", "check_against_measurements": {"summary": "This method failed its check, against internal photoemission from one group on 12 channels and photoemission from seven groups on silicon. Between channels, a change in the insulator's conduction edge over the channel's valence edge was 0.68 eV off (root mean square), where 0.5 was allowed and predicting no change gives 0.70. A change of insulator was 0.69 eV off for electrons, against 0.64, and 0.87 for holes, against 0.92. Without silica, both were about twice as far off as predicting no change. Against internal photoemission, the conduction edges of insulators other than silica lay 0.5 eV too low on silicon, on average, and 0.5 eV too high on germanium. Barriers for holes were 0.7 eV too high on average, and Al₂O₃'s and HfO₂'s on silicon 0.9 to 2.3 eV too high. Nine of the alloy channels weren't compared, SiGe among them. The channel's gap, which the barrier for electrons subtracts, is unchecked, as are the density, the permittivity and the bonds.", "properties": {}}, "caveats": ["By our own rule, a cell is partly crystallised if its cations' strongest Bragg peak is over half a perfect crystal's. Glassy ones have 0.15 to 0.4 of it, and some lie between.", "The hybrid's gaps of these glasses can miss those of real films by about 2 eV either way. Silica's is 9.9 eV against a measured 8.9 (Afanas'ev and Stesmans, 2000)."], "quench_ps": 14.1, "partly_crystallised": false, "density_g_cm3": 4.447, "optical_permittivity_zz": 3.954, "gap_ev": {"r2scan": 3.074, "hse06": 4.082, "dielectric_dependent_pbe0": 4.853, "dielectric_dependent_pbe0_with_vibrations": 4.608}, "cations": {"Sc": {"anions_around": 5.786, "median_bond_angstrom": 2.101}, "Sn": {"anions_around": 5.5, "median_bond_angstrom": 2.062}}, "largest_force_left_ev_angstrom": 0.038, "structure_from_learned_potential": {"lattice_angstrom": [[11.209, 0.0, 0.0], [0.0, 11.209, 0.0], [0.0, 0.0, 11.209]], "sites_fractional": [["O", 0.2581, 0.0537, 0.9105], ["Sc", 0.4929, 0.2932, 0.4451], ["Sc", 0.1298, 0.4195, 0.7341], ["Sn", 0.4929, 0.6144, 0.354], ["Sc", 0.7704, 0.7632, 0.8398], ["Sc", 0.2543, 0.2453, 0.9215], ["O", 0.7543, 0.8476, 0.6837], ["O", 0.9976, 0.2205, 0.5347], ["O", 0.1301, 0.779, 0.3934], ["O", 0.6264, 0.715, 0.0951], ["O", 0.4658, 0.259, 0.6254], ["O", 0.8124, 0.8578, 0.138], ["Sn", 0.2199, 0.2259, 0.266], ["Sn", 0.1989, 0.9394, 0.3208], ["O", 0.0952, 0.624, 0.8495], ["Sn", 0.9323, 0.9871, 0.1223], ["Sc", 0.059, 0.5187, 0.9973], ["Sc", 0.8001, 0.6646, 0.1402], ["Sc", 0.0441, 0.7793, 0.9351], ["Sc", 0.9025, 0.2878, 0.1406], ["O", 0.2553, 0.3012, 0.1078], ["O", 0.5052, 0.4495, 0.0687], ["O", 0.228, 0.8212, 0.8982], ["O", 0.0164, 0.9493, 0.2843], ["O", 0.1596, 0.5306, 0.4016], ["Sc", 0.6325, 0.8882, 0.0997], ["Sc", 0.6947, 0.1641, 0.2929], ["O", 0.8962, 0.1134, 0.9974], ["O", 0.7111, 0.2749, 0.877], ["Sn", 0.2381, 0.9481, 0.7586], ["O", 0.1611, 0.101, 0.4024], ["O", 0.3486, 0.9119, 0.4187], ["Sn", 0.918, 0.9303, 0.6628], ["O", 0.6787, 0.3567, 0.6461], ["O", 0.3748, 0.57, 0.2327], ["Sc", 0.3218, 0.4751, 0.0728], ["O", 0.5666, 0.4814, 0.8105], ["Sc", 0.8103, 0.4297, 0.8736], ["Sc", 0.1383, 0.6759, 0.5508], ["O", 0.4164, 0.274, 0.8866], ["O", 0.7221, 0.5215, 0.0191], ["O", 0.843, 0.0969, 0.7124], ["O", 0.2758, 0.5404, 0.6718], ["Sc", 0.3956, 0.7989, 0.5729], ["Sc", 0.9541, 0.11, 0.3969], ["O", 0.8777, 0.4257, 0.4923], ["O", 0.9397, 0.3862, 0.9946], ["O", 0.0784, 0.9201, 0.0466], ["O", 0.8669, 0.6785, 0.3153], ["Sc", 0.5992, 0.524, 0.6361], ["O", 0.3417, 0.6643, 0.4524], ["O", 0.2592, 0.0589, 0.1906], ["O", 0.7005, 0.949, 0.9368], ["O", 0.7948, 0.5967, 0.7862], ["O", 0.931, 0.857, 0.8303], ["O", 0.574, 0.7746, 0.3722], ["O", 0.5931, 0.7466, 0.8641], ["Sc", 0.8881, 0.5546, 0.6369], ["O", 0.0842, 0.9975, 0.6762], ["Sc", 0.9517, 0.8115, 0.3978], ["Sc", 0.2202, 0.6503, 0.2736], ["O", 0.0553, 0.5292, 0.6022], ["O", 0.9354, 0.6666, 0.0242], ["O", 0.0486, 0.2868, 0.2867], ["Sc", 0.1575, 0.1708, 0.6092], ["O", 0.2592, 0.8221, 0.1913], ["O", 0.7249, 0.2511, 0.1266], ["O", 0.5999, 0.3174, 0.3072], ["O", 0.8726, 0.1191, 0.2331], ["O", 0.2032, 0.433, 0.9149], ["O", 0.7319, 0.6058, 0.5356], ["Sc", 0.3017, 0.4724, 0.5046], ["Sn", 0.5142, 0.9508, 0.3742], ["Sc", 0.2693, 0.6468, 0.8178], ["Sn", 0.5535, 0.2943, 0.7823], ["O", 0.1549, 0.2461, 0.7707], ["O", 0.8343, 0.4403, 0.2213], ["O", 0.1889, 0.3452, 0.5632], ["O", 0.3315, 0.3165, 0.373], ["O", 0.5232, 0.1183, 0.4351], ["O", 0.3793, 0.6124, 0.9531], ["O", 0.5291, 0.6915, 0.6204], ["O", 0.8908, 0.9579, 0.4861], ["O", 0.2363, 0.7811, 0.6642], ["Sc", 0.8326, 0.2667, 0.5992], ["Sc", 0.0496, 0.3894, 0.4541], ["Sc", 0.7931, 0.5277, 0.3745], ["Sn", 0.2727, 0.9335, 0.0464], ["O", 0.6425, 0.5558, 0.2757], ["O", 0.1658, 0.5642, 0.1283], ["O", 0.7871, 0.1848, 0.4421], ["O", 0.9682, 0.7492, 0.5741], ["O", 0.4157, 0.9052, 0.7334], ["O", 0.493, 0.4807, 0.4843], ["Sc", 0.5309, 0.9209, 0.8611], ["Sc", 0.4781, 0.0757, 0.6269], ["O", 0.5494, 0.9202, 0.5481], ["O", 0.6135, 0.0015, 0.2396], ["Sc", 0.664, 0.7769, 0.5497], ["Sn", 0.5572, 0.5943, 0.961], ["Sn", 0.7653, 0.1043, 0.872], ["Sn", 0.6526, 0.4105, 0.1588], ["O", 0.4568, 0.9221, 0.0235], ["O", 0.9223, 0.3962, 0.7346], ["O", 0.3018, 0.0683, 0.6358], ["O", 0.5839, 0.0947, 0.781]]}, "structure_after_r2scan": {"lattice_angstrom": [[11.514, -0.199, -0.014], [-0.199, 11.036, -0.24], [-0.014, -0.24, 10.997]], "sites_fractional": [["O", 0.2586, 0.0531, 0.9114], ["Sc", 0.4968, 0.2923, 0.434], ["Sc", 0.1309, 0.4197, 0.7332], ["Sn", 0.5003, 0.6071, 0.3431], ["Sc", 0.7702, 0.7835, 0.8483], ["Sc", 0.2532, 0.2437, 0.9129], ["O", 0.7553, 0.8637, 0.691], ["O", 0.9896, 0.219, 0.5407], ["O", 0.1339, 0.7767, 0.3968], ["O", 0.614, 0.7086, 0.1189], ["O", 0.4522, 0.2715, 0.6148], ["O", 0.8091, 0.8509, 0.0884], ["Sn", 0.218, 0.2248, 0.2627], ["Sn", 0.1983, 0.9367, 0.3247], ["O", 0.0951, 0.6135, 0.8449], ["Sn", 0.9372, 0.9786, 0.1186], ["Sc", 0.0665, 0.5137, 0.0026], ["Sc", 0.802, 0.6709, 0.1352], ["Sc", 0.043, 0.7718, 0.9306], ["Sc", 0.915, 0.2789, 0.1427], ["O", 0.2523, 0.2952, 0.1019], ["O", 0.5135, 0.4445, 0.0652], ["O", 0.2248, 0.8158, 0.8989], ["O", 0.012, 0.941, 0.2857], ["O", 0.1638, 0.5256, 0.4039], ["Sc", 0.6215, 0.8796, 0.0822], ["Sc", 0.6991, 0.1514, 0.2891], ["O", 0.9237, 0.1205, 0.0064], ["O", 0.7053, 0.3001, 0.8688], ["Sn", 0.2345, 0.9439, 0.7562], ["O", 0.1569, 0.1004, 0.4056], ["O", 0.3502, 0.911, 0.419], ["Sn", 0.9096, 0.9636, 0.6879], ["O", 0.6685, 0.3567, 0.6322], ["O", 0.3801, 0.57, 0.2221], ["Sc", 0.3302, 0.4679, 0.0647], ["O", 0.5692, 0.4949, 0.8081], ["Sc", 0.8178, 0.4494, 0.8794], ["Sc", 0.1382, 0.6633, 0.5502], ["O", 0.4096, 0.2952, 0.8823], ["O", 0.7255, 0.5266, 0.0261], ["O", 0.8376, 0.1212, 0.7423], ["O", 0.2731, 0.5402, 0.6686], ["Sc", 0.3993, 0.7923, 0.5754], ["Sc", 0.9448, 0.1006, 0.4025], ["O", 0.8757, 0.4267, 0.4909], ["O", 0.9398, 0.3841, 0.9988], ["O", 0.082, 0.9167, 0.0475], ["O", 0.8643, 0.6801, 0.3072], ["Sc", 0.6009, 0.5276, 0.63], ["O", 0.3507, 0.6566, 0.4458], ["O", 0.2603, 0.0567, 0.1955], ["O", 0.6896, 0.9884, 0.9392], ["O", 0.8018, 0.6144, 0.793], ["O", 0.9322, 0.8658, 0.8394], ["O", 0.5769, 0.7695, 0.3781], ["O", 0.6025, 0.7708, 0.8977], ["Sc", 0.891, 0.5638, 0.6367], ["O", 0.0809, 0.995, 0.6811], ["Sc", 0.9584, 0.8033, 0.4086], ["Sc", 0.2314, 0.648, 0.277], ["O", 0.0535, 0.5157, 0.6045], ["O", 0.9492, 0.656, 0.0324], ["O", 0.0512, 0.2799, 0.2817], ["Sc", 0.152, 0.1654, 0.6033], ["O", 0.2577, 0.8193, 0.1894], ["O", 0.7302, 0.2299, 0.0939], ["O", 0.5995, 0.2956, 0.2855], ["O", 0.8668, 0.1064, 0.2333], ["O", 0.2092, 0.4381, 0.9108], ["O", 0.7326, 0.6121, 0.5364], ["Sc", 0.3067, 0.4641, 0.5005], ["Sn", 0.5138, 0.9419, 0.372], ["Sc", 0.2702, 0.6412, 0.8246], ["Sn", 0.5467, 0.3034, 0.7759], ["O", 0.146, 0.2453, 0.7697], ["O", 0.8249, 0.4088, 0.2298], ["O", 0.1875, 0.3387, 0.5558], ["O", 0.337, 0.3155, 0.3648], ["O", 0.5209, 0.1156, 0.4297], ["O", 0.3863, 0.6127, 0.9541], ["O", 0.5338, 0.6967, 0.6302], ["O", 0.8982, 0.9524, 0.5034], ["O", 0.237, 0.777, 0.6614], ["Sc", 0.8264, 0.2737, 0.6069], ["Sc", 0.0465, 0.3866, 0.4578], ["Sc", 0.7933, 0.5264, 0.3745], ["Sn", 0.2742, 0.9328, 0.0467], ["O", 0.6463, 0.5389, 0.2784], ["O", 0.176, 0.5523, 0.1326], ["O", 0.7836, 0.1721, 0.4452], ["O", 0.9704, 0.7199, 0.5647], ["O", 0.4095, 0.9075, 0.7351], ["O", 0.4962, 0.4808, 0.4766], ["Sc", 0.5274, 0.9526, 0.8571], ["Sc", 0.4619, 0.0832, 0.6167], ["O", 0.5472, 0.9237, 0.5512], ["O", 0.6202, 0.984, 0.2398], ["Sc", 0.6633, 0.7853, 0.5549], ["Sn", 0.5586, 0.5984, 0.9691], ["Sn", 0.7726, 0.1456, 0.9173], ["Sn", 0.658, 0.395, 0.1466], ["O", 0.4519, 0.933, 0.0226], ["O", 0.9108, 0.4011, 0.7346], ["O", 0.2914, 0.0675, 0.6371], ["O", 0.5556, 0.114, 0.7715]]}, "run_times": ["r²SCAN and HSE06 on the channel's crystal in our DFT code (8 atoms): 26 s on 16 vCPUs (Intel Xeon).", "melt and quench of the insulator on the channel with PET-MAD, 10 runs (218 atoms): 755 to 2,742 s each on 16 vCPUs (AMD EPYC, Intel Xeon).", "r²SCAN relaxation of the stack in our DFT code, 10 runs (218 atoms): 132 to 396 s each on 16 vCPUs (AMD EPYC, Intel Xeon).", "melt, quench and vibrations of the glass with PET-MAD, on its energy's gradient, 6 runs (106 atoms): 4,299 to 4,426 s each on 4 vCPUs (AMD EPYC).", "r²SCAN relaxation of the glass in our DFT code, 6 runs (106 atoms): 90 to 235 s each on 16 vCPUs (AMD EPYC).", "levels of the glass in our DFT code, once with HSE06 and twice with dielectric-dependent PBE0, 6 runs (106 atoms): 251 to 629 s each on 16 vCPUs (AMD EPYC, Intel Xeon)."]}